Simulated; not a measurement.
{"formula": "La3Co7Ni2", "space_group": "R-3m", "property": "plasma frequency and Fermi velocity", "method": {"name": "r²SCAN", "program": "The DFT code and BoltzTraP2 26.3.1", "known_error": "In our tests on 28 metals, its plasma frequencies missed the measured ones by 13% in the median and were mostly too high, most of all in the magnets Fe and FeSn, at 1.7 and 2.6 times the measured."}, "notes": ["BoltzTraP2 interpolated the bands from 319 irreducible k-points. The sums over the Fermi surface are at 300 K, without spin–orbit coupling. The plasma frequency is Drude's, unscreened. All electrons are taken to have one mean free path λ, which isn't calculated. Correlations that make electrons heavier are left out.", "These are the figures of the magnetic order that is given, and can change much with that order.", "The remaining notes are on the crystal's structure and ground state.", "r²SCAN puts the magnetic metals Cr, Fe and Co too low in energy beside many of their compounds, so one that has been made can seem unstable, most of all where that element is among its competing phases.", "r²SCAN can give a metal moments that are too large, or that the real one lacks, and can choose the wrong order."], "caution": "The crystal's structure or ground state is in some doubt; see the notes after the results.", "structure": {"cell": {"a": 4.961, "c": 26.265}, "sites": [["La", "3a", 0, 0, 0], ["La", "6c", 0, 0, 0.138], ["Co", "3b", 0, 0, 0.5], ["Co", "18h", 0.1654, 0.8346, 0.4114], ["Ni", "6c", 0, 0, 0.3325]], "relaxed_in": "r²SCAN", "starting_structure": "a calculated one from the Alexandria database"}, "values": {"plasma_frequency_eV": 1.51, "rms_fermi_velocity_1e5_m_per_s": 2.23, "resistivity_times_mean_free_path_1e-16_ohm_m2": 53.0, "lowest_plasma_frequency_eV": 0.78, "highest_plasma_frequency_eV": 1.77, "resistivity_times_mean_free_path_along_best_axis_1e-16_ohm_m2": 39.8, "resistivity_times_mean_free_path_along_worst_axis_1e-16_ohm_m2": 157, "spin_polarisation_of_current_percent": 14}, "ground_state": {"method": "r²SCAN", "program": "dft", "energy_above_hull_meV_per_atom": 90, "magnetic_order": "ferrimagnetic", "kind_of_order_is_decided_in_this_method": false}, "notes_on_the_results": {"notes": ["The plasma frequency is 1.77 eV in the ab plane and 0.78 along c, with a root mean square of 1.51.", "The resistivity times λ is 39.8 × 10⁻¹⁶ Ω m² in the ab plane and 157 along c, with a harmonic mean of 53.0.", "The mean plasma frequency is 1.14 eV for the majority spin and 0.99 eV for the minority spin, which add in squares. In these sums the two spins have 0.10 and 0.17 states per eV and atom, with root-mean-square velocities of 2.80 and 1.83 × 10⁵ m/s. With one relaxation time, the current's spin polarisation is 14%, in favour of the majority spin.", "The remaining notes are on the crystal's structure and ground state.", "The magnetic order is undecided, since most of the net moment is that of Co spins, alone or in chains or layers, on which the other spins' couplings largely cancel, and no order was obtained that differs only in that these alternate.", "In its magnetic order, a distortion shifts atoms by up to 0.01 Å, which is averaged out in the structure that is given."]}, "run_times": {"this_property": ["r²SCAN single point with band energies, 5 runs (12 atoms, 500 k-points, spin-polarised): from 36 s (bands at 132 k-points) to 2.0 min (bands at 319 k-points) on 16 vCPUs, summing to 5.6 min.", "BoltzTraP2, band interpolation and Boltzmann transport, 3 runs (12 atoms, 17 bands): from 5 s (50 irreducible k-points) to 8 s (319 irreducible k-points) on 4 vCPUs (AMD EPYC), summing to 19 s.", "Together these used 91 vCPU-minutes."]}}